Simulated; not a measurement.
{"material": "amorphous Sb₁₇Ge₁₃Te₅₉Se₁₁", "family": "selector and phase-change alloys", "design": {"base": "Te", "second": "Se", "second_percent": 11, "third": "Ge", "third_percent": 13, "fourth": "Sb", "fourth_percent": 17}, "nominal_atomic_percent": {"Ge": 13.0, "Sb": 17.0, "Se": 11.0, "Te": 59.0}, "method": "A learned potential (a NEP) cooled 6 melts of about 100 atoms (starting temperature 1200 K) at 0.7 K/ps, under 0.3 GPa, and another, PET-MAD, annealed them. r²SCAN+rVV10 then relaxed each glass's atoms and volume at 0 K. The melts were cooled under a load, which was chosen to bring six trial glasses near their measured densities. So fast a quench leaves more disorder than a real glass has, and the composition may really crystallise or unmix. The cells were relaxed in r²SCAN+rVV10 at one k-point, without spin, first by VASP and then more tightly by our DFT code, which moved a cell's atoms by up to 0.85 Å. The density, the neighbours, the spectrum and HSE06's levels are our DFT code's, of the cells as it left them. The moduli, the formation energy and any dielectric constant are VASP's, of the cells as VASP had left them. A cell counts as relaxed if no force is over 0.15 eV/Å. A learned potential proposes how the ions follow a strain or a field, and directions in which it slides are pinned. That can leave one cell's modulus a fifth too high. The moduli are Voigt's averages, an upper bound. Neighbours are counted within 0.4 Å of the sum of their covalent radii but not across four-membered rings, and their means are over the atoms. The mean bond length averages each kind of bond's median. The formation energy is from the elements' crystals and molecules, whose runs had their own cutoff and k-meshes, with no correction. The electrons' responses are plain r²SCAN's. The spectrum is our DFT code's, of independent electrons on a 2×2×2 mesh, with the empty bands raised by HSE06's shift. Tauc's line is fitted where α is 100,000 to 400,000 per cm. The index is at 1550 nm, from that spectrum alone. The index leaves out the defects' absorption, below the Tauc gap or under 0.25 eV in r²SCAN. From that cut up to the foot of the range of Tauc's fit, or to 0.2 eV above the cut if that is higher, ε₂ is capped by a curve of Tauc's form, (1 − cut/E)², which is scaled to meet the spectrum there, so that ε₂ falls to zero with no step. That shape is a choice. The index's standard error holds the cut and the cap still. A nearly gapless cell's index can be a fifth from the others'. The gap between a cell's HSE06 levels is left out where its gap at Γ in r²SCAN+rVV10 is under 0.25 eV, as such a cell may have a lower state with spin. In plain r²SCAN the mean gap of the cells whose HSE06 gaps are given is 0.50 eV at Γ, but 0.30 eV on the spectrum's mesh, so a gap at Γ can overstate a cell's band gap.", "check_against_measurements": {"summary": "Against measurements on chalcogenide films and glasses, this method's mean error, and its root-mean-square error in a change, were: density 3% low and 4% (32 cases, and 1 with no value); Young's modulus 14% low and 20% (32 cases); index 7% high and 11% (18 cases); dielectric constant κ 4% high and 24% (8 cases, and 2 with no value); Tauc gap 22% low and 29% (27 cases). Over amorphous materials of all sorts, they were 1% high and 2% for 50 bond lengths, and 1% high and 13% for 53 coordination numbers. Between like materials the Tauc gap did no better than predicting no change. There were too few cases to judge dielectric constant κ. No formation energy or thermal conductivity was compared. The check didn't have the cap on the spectrum, or our DFT code's relaxation, spectra and levels, so the errors with those are untested.", "properties": {"density": {"bar": "met", "least_change_taken_as_resolved": "10%"}, "Young's modulus": {"bar": "missed, with an error in a change of 20%, against a bar of 13% and 44% for predicting no change", "least_change_taken_as_resolved": "22%"}, "refractive index": {"bar": "missed, with an error in a change of 11%, against a bar of 3.5% and 22% for predicting no change", "least_change_taken_as_resolved": "13%"}, "mean bond length": {"bar": "missed, with an error in a change of 2.7% among films, against a bar of 2% and 22% for predicting no change", "least_change_taken_as_resolved": "4%"}, "mean coordination number": {"bar": "missed, with an error in a change of 13% (15% among films), against a bar of 10% and 69% for predicting no change", "least_change_taken_as_resolved": "17%"}}, "failed": {"Tauc gap, between like materials": "an error in a change of 29%, against a bar of 9% and 24% for predicting no change"}}, "density_g_per_cm3": {"mean": 5.539, "standard_error": 0.022, "cells": 6}, "youngs_modulus_gpa": null, "refractive_index": {"mean": 4.389, "standard_error": 0.035, "cells": 6}, "tauc_gap_ev": {"mean": 0.708, "standard_error": 0.029, "cells": 6}, "mean_coordination": {"mean": 2.583, "standard_error": 0.023, "cells": 6}, "mean_bond_length_angstrom": {"mean": 2.741, "standard_error": 0.003, "cells": 6}, "formation_energy_ev_per_atom": {"mean": 0.004, "standard_error": 0.001, "cells": 6}, "reuss_lower_bound_on_youngs_modulus_gpa": null, "neighbours": {"Ge": {"Ge": {"number": 0.077, "median_distance_angstrom": 2.518}, "Sb": {"number": 0.038, "median_distance_angstrom": 2.703}, "Se": {"number": 0.936, "median_distance_angstrom": 2.391}, "Te": {"number": 2.731, "median_distance_angstrom": 2.629}}, "Sb": {"Ge": {"number": 0.029, "median_distance_angstrom": 2.703}, "Se": {"number": 0.529, "median_distance_angstrom": 2.671}, "Te": {"number": 2.706, "median_distance_angstrom": 2.887}}, "Se": {"Ge": {"number": 1.106, "median_distance_angstrom": 2.391}, "Sb": {"number": 0.818, "median_distance_angstrom": 2.671}, "Te": {"number": 0.136, "median_distance_angstrom": 2.62}}, "Te": {"Ge": {"number": 0.602, "median_distance_angstrom": 2.629}, "Sb": {"number": 0.78, "median_distance_angstrom": 2.887}, "Se": {"number": 0.025, "median_distance_angstrom": 2.62}, "Te": {"number": 0.814, "median_distance_angstrom": 2.844}}}, "spectrum": {"note": "Near and below the gap it includes the defect states that so fast a quench leaves. There one cell's transition can dominate, and so coarse a mesh can exaggerate it.", "photon_energy_ev": [0.2, 0.7, 1.2, 1.7, 2.2, 2.7, 3.2, 3.7], "epsilon_2": [0.0, 2.963, 7.215, 13.684, 17.271, 17.669, 15.742, 13.103]}, "each_cells_hse06_gap_between_levels_at_gamma_ev": [0.694, 0.846, 0.356, 0.917, null, 0.861], "hse06_shift_of_the_spectrum_ev": 0.295, "each_cells_refractive_index": [4.344, 4.232, 4.451, 4.46, 4.442, 4.402], "notes_on_the_results": {"why_null": "Values of youngs_modulus_gpa and reuss_lower_bound_on_youngs_modulus_gpa that aren't known to be sound are left out.", "remarks": ["Cell 1 gave no response to a field. As VASP had left it, its ε∞ was very uneven or far too large, as a level in the gap can make it, and is left out.", "Cell 3 gave no response to a field. As VASP had left it, its gap in r²SCAN is under 0.25 eV, which is too narrow for a finite field.", "Cell 4 gave no response to a field. As VASP had left it, its gap in r²SCAN is under 0.25 eV on the spectrum's finer mesh, which is too narrow for a finite field, and its response is left out.", "HSE06's highest filled and lowest empty levels at Γ may be a defect's.", "HSE06's shift is how much further apart it puts the six levels on each side of the gap, on average, than r²SCAN does.", "Tauc's line is fitted to the cells' mean r²SCAN spectrum of independent electrons, raised by HSE06's shift, where α is 100,000 to 400,000 cm⁻¹.", "The cells that have a spectrum have a mean density of 5.539 g/cm³.", "These cells' mean spectrum absorbs at the index's wavelength (α is about 30,000 cm⁻¹, before any cap), so that figure is the real part.", "The index depends on the place and the shape of its cut. With a linear ramp from 0.2 eV below the cut to 0.2 eV above it, in place of the cap, it would be 4.433."]}, "run_times": ["melt and quench on a learned NEP in LAMMPS, and an anneal on PET-MAD-S 1.6, 6 runs (98 to 102 atoms): 694 to 1,109 s each on 4 vCPUs (AMD EPYC, Intel Xeon).", "r²SCAN+rVV10 relaxation in our DFT code, 6 runs (98 to 102 atoms): 370 to 996 s each on 8 vCPUs (Intel Xeon).", "r²SCAN optical spectrum and HSE06 levels in our DFT code, 6 runs (98 to 102 atoms): 147 to 240 s each on 16 vCPUs (AMD EPYC, Intel Xeon)."]}